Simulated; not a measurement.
{"formula": "La6CoRuIn2", "space_group": "Fm-3m", "property": "relaxed structure and formation energy", "method": {"name": "r²SCAN", "program": "dft", "known_error": "On alloys and other crystals with few anions or none in our tests, it missed measured formation enthalpies by 0.05 eV per atom and volumes by 1.5% on average. Its competing phases and elements may have used any of our builds. Put on one zero, their energies agreed within 0.13 meV per atom in nine of ten, but about one magnetic run in fifty ended in another state."}, "notes": ["A learned potential took the relaxation's first steps, and DFT finished it. No distortion of lower symmetry was looked for, except any that an order of spins or orbitals brings, so the crystal may be unstable against one.", "The hull is built from a list of measured and predicted phases of these elements, in the same method. Most of those were relaxed by a learned potential and then loosely by DFT, which in a few left the potential's cell as it was.", "In our tests the cohesive energies of 22 transition metals missed by 0.4 eV per atom on average, and a compound carries its elements' errors in proportion.", "The states at the Fermi level are averaged over about 0.1 eV.", "Our list of phases has no other structure of this formula, so none was compared.", "r²SCAN puts the magnetic metals Cr, Fe and Co too low in energy beside many of their compounds, so one that has been made can seem unstable, most of all where that element is among its competing phases. In our tests, the formation energies of CoSb, Co₂P, Zr₂Co, HfCo₂, FeGe, FeSi and Cr₃Si lay about 0.1 to 0.2 eV per atom above measured ones, but those of Pt's alloys with Cr or Fe (CrPt₃, FePt, FePt₃ and Fe₃Pt) lay about as far below."], "values": {"formation_energy_eV_per_atom": -0.363, "energy_above_hull_meV_per_atom": 59, "cohesive_energy_eV_per_atom": 4.3, "band_gap_eV": 0.0, "states_at_fermi_level_per_eV_per_atom": 0.91, "unenhanced_sommerfeld_coefficient_mJ_per_K2_per_mol_of_atoms": 2.16, "density_g_per_cm3": 6.53, "volume_Å3_per_atom": 31.1, "magnetic_order": "none", "dimensions_of_bonding": 3, "is_polar": false, "nearest_neighbours_Å": {"La–Co": 2.65, "La–Ru": 2.72, "La–In": 3.8}, "neighbours": {"La": "1 Co at 2.65 Å, 1 Ru at 2.72 Å (Co–La–Ru 180°), 8 La (4 at 3.75 and 4 at 3.85 Å) and 4 In at 3.80 Å", "Co": "6 La at 2.65 Å [octahedron]", "Ru": "6 La at 2.72 Å [octahedron]", "In": "12 La at 3.80 Å [cuboctahedron]"}, "lowest_mixture_of_other_formulas": [{"formula": "La8RuIn3", "space_group": "P6_3mc", "share_of_atoms": 0.6, "formation_energy_eV_per_atom": -0.482, "structure_is_by_analogy": true}, {"formula": "La3RuIn", "space_group": "P6_3/mmc", "share_of_atoms": 0.25, "formation_energy_eV_per_atom": -0.502, "structure_is_from": "OQMD"}, {"formula": "LaCo3", "space_group": "R-3m", "share_of_atoms": 0.1, "formation_energy_eV_per_atom": -0.036, "structure_is_from": "Alexandria"}, {"formula": "LaCo", "space_group": "P6_3/mmc", "share_of_atoms": 0.05, "formation_energy_eV_per_atom": -0.07, "structure_is_from": "our own calculations"}], "energy_above_that_mixture_meV_per_atom": 59}, "structure": {"cell": {"a": 10.755}, "sites": [["La", "24e", 0.2468, 0, 0], ["Co", "4a", 0, 0, 0], ["Ru", "4b", 0.5, 0.5, 0.5], ["In", "8c", 0.25, 0.25, 0.25]], "relaxed_in": "r²SCAN", "before_relaxation": {"source": "a calculated one from the Alexandria database", "space_group": "Fm-3m", "cell": {"a": 10.798}, "sites": [["La", "24e", 0.2467, 0, 0], ["Co", "4a", 0, 0, 0], ["Ru", "4b", 0.5, 0.5, 0.5], ["In", "8c", 0.25, 0.25, 0.25]]}}, "notes_on_the_results": {"notes": ["The formation energy is relative to double hcp La, ferromagnetic fcc Co (lower in r²SCAN than its usual form), hcp Ru and tetragonal In.", "No lower state came from starting with parallel or opposed spins. The first, coarse run had moments, which died in the relaxation."]}, "run_times": {"relaxation_and_ground_state": ["The learned potential PET-OMat, first guess at the structure, which DFT may not use (10 atoms): 8 s on 4 vCPUs (AMD EPYC).", "r²SCAN single point, 13 runs (10 atoms): from 8 s (5×5×5 k-mesh, light settings) to 78 s (5×5×5 k-mesh, spin-polarised, light settings) on 4 vCPUs (AMD EPYC), summing to 6.8 min.", "r²SCAN single point, 2 runs (20 atoms, 64 k-points, spin-polarised, light settings): 15 to 26 s each on 16 vCPUs (AMD EPYC).", "r²SCAN relaxation, 2 runs (10 atoms, 5×5×5 k-mesh, spin-polarised, 4 steps): 13 to 19 s each on 16 vCPUs (AMD EPYC).", "r²SCAN single point with band energies (10 atoms, 5×5×5 k-mesh, bands at 47 k-points): 18 s on 4 vCPUs (AMD EPYC).", "Together these used 48 vCPU-minutes."]}}